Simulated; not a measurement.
{"formula": "C11H14N3O5P", "space_group": "P-1", "property": "spin–orbit splittings at the band edges", "method": {"name": "r²SCAN with spin–orbit coupling", "program": "dft", "known_error": "In our tests on 11 semiconductors with no atom heavier than tellurium, r²SCAN's split-off energies were typically 5% under the measured ones (in Carrier and Wei, arXiv:cond-mat/0403409), while its gaps are usually too narrow, and its spin splittings have had only one test against measurement (Sakano et al., arXiv:1205.3005)."}, "notes": ["The bands, and so the gap, were made self-consistent with spin–orbit coupling, with no atom moved.", "The crystal has an inversion, which with time reversal keeps every level twofold, so no band's spins are split.", "Coordinates of k are in the reciprocal axes of the conventional cell.", "The remaining notes are on the crystal's structure and ground state.", "In a crystal of molecules, the gap in r²SCAN+rVV10 was typically 35 to 45% narrower than by G₀W₀ in our tests."], "values": {"r²SCAN_gap_without_the_coupling_eV": 4.19, "r²SCAN_gap_with_the_coupling_eV": 4.19, "valence_top_at": "zone-boundary point k = (0, 0.5, 0.5)", "conduction_bottom_at": "zone-boundary point k = (0.5, 0.5, 0.5)", "valence_spin_splitting_meV": 0, "valence_spin_splitting_coefficient_α_eV_Å": 0, "conduction_spin_splitting_meV": 0, "conduction_spin_splitting_coefficient_α_eV_Å": 0}, "structure": {"cell": {"a": 8.112, "b": 8.5, "c": 9.865, "alpha": 77.92, "beta": 75.61, "gamma": 81.97}, "sites": [["C", "2i", 0.0137, 0.3111, 0.2372], ["C", "2i", 0.0143, 0.1414, 0.762], ["C", "2i", 0.0265, 0.2961, 0.0975], ["C", "2i", 0.0956, 0.8632, 0.3395], ["C", "2i", 0.1456, 0.3627, 0.2787], ["C", "2i", 0.1761, 0.3326, -0.0032], ["C", "2i", 0.2713, 0.9226, 0.2679], ["C", "2i", 0.2941, 0.3994, 0.1767], ["C", "2i", 0.3099, 0.3843, 0.0362], ["C", "2i", 0.3817, 0.917, 0.3753], ["C", "2i", 0.4177, 0.743, 0.4498], ["H", "2i", 0.0303, 0.9399, 0.4166], ["H", "2i", 0.0309, 0.0226, 0.8277], ["H", "2i", 0.0441, 0.7697, 0.1706], ["H", "2i", 0.0811, 0.7419, 0.9299], ["H", "2i", 0.1396, 0.177, 0.7022], ["H", "2i", 0.1331, 0.3736, 0.3882], ["H", "2i", 0.1877, 0.3231, 0.8869], ["H", "2i", 0.2523, 0.0486, 0.2157], ["H", "2i", 0.3649, 0.1042, 0.4651], ["H", "2i", 0.3984, 0.437, 0.2092], ["H", "2i", 0.3773, 0.3478, 0.4879], ["H", "2i", 0.4262, 0.4117, 0.9572], ["H", "2i", 0.505, 0.9611, 0.317], ["H", "2i", 0.4783, 0.6721, 0.3662], ["P", "2i", 0.2229, 0.6476, 0.534], ["O", "2i", 0.1151, 0.6971, 0.4164], ["O", "2i", 0.1348, 0.7358, 0.6644], ["O", "2i", 0.2421, 0.4695, 0.5763], ["O", "2i", 0.2963, 0.0143, 0.4753], ["O", "2i", 0.4734, 0.2681, 0.456], ["N", "2i", 0.3459, 0.8944, 0.9236], ["N", "2i", 0.3498, 0.8668, 0.0406], ["N", "2i", 0.3674, 0.8222, 0.1626]], "relaxed_in": "r²SCAN+rVV10", "starting_structure": "a measured one from the Crystallography Open Database"}, "ground_state": {"method": "r²SCAN+rVV10", "program": "dft", "energy_above_hull_meV_per_atom": 332, "magnetic_order": "none"}, "notes_on_the_results": {"notes": ["Without the coupling, neither edge is a threefold level that lies clear of the other bands, so no split-off energy is given.", "The remaining notes are on the crystal's structure and ground state.", "Its volume ends 5% smaller than in the measured structure from which it began. The calculation leaves out thermal and zero-point expansion."]}, "run_times": {"this_property": ["r²SCAN single point, 2 runs (68 atoms): 11 s (18 k-points) and 12 s (60 k-points) on 16 vCPUs.", "r²SCAN single point with band energies, 2 runs (68 atoms, 18 k-points): 23 s (bands at 98 k-points) and 49 s (bands at 60 k-points) on 16 vCPUs.", "r²SCAN+SOC single point with band energies (68 atoms, 18 k-points, with a search for the band edges over many further k-points): 57 s on 16 vCPUs (Intel Xeon).", "Together these used 41 vCPU-minutes."]}}